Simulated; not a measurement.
{"formula": "ScPS", "space_group": "P4/nmm", "property": "optical response and colour of a metal", "method": {"name": "r²SCAN", "program": "dft", "known_error": "In our tests on 21 metals, its reflectance near 633 nm missed the measured one by 4 percentage points in the median, but by 19 to 28 in copper, TiN and AuAl₂, and in an earlier test by 38 in VN."}, "notes": ["The spectrum is that of independent particles, without local fields or spin–orbit coupling. The free electrons' damping isn't calculated, but taken as 0.1 eV. The transitions between bands are smeared by 0.1 eV, and their lifetimes, which would smooth peaks and dips, are left out.", "A reflectance is a flat surface's at normal incidence, and the colour is that of its mirror reflection in daylight. They and ε are means over polarisations. The film is free-standing and has that mean ε, and the sunlight is AM1.5G. The sphere is far smaller than the wavelength, and a value for a range is a mean over photon energy.", "The lowest plasmon is taken as the first energy at which ε₁ rises through zero with an ε₂ under 2, or under 5 if that zero is sharp. The strongest peak of energy loss can lie far higher."], "values": {"unscreened_plasma_energy_of_free_electrons_eV": 4.99, "least_unscreened_plasma_energy_over_polarisations_eV": 0.49, "polarisation_of_plasmon_and_onset": "across c", "lowest_plasmon_eV": 1.55, "interband_onset_eV": null, "width_of_clear_window_above_plasmon_eV": 0.0, "reflectance_percent": {"450 nm": 43, "550 nm": 44, "633 nm": 44, "650 nm": 41}, "permittivity_at_633_nm": {"ε1": 14, "ε2": 15}, "interband_ε2": {"0.5 eV": 3.0, "0.75 eV": 4.5, "1 eV": 2.4, "1.25 eV": 2.6, "1.5 eV": 2.5, "2 eV": 16, "3 eV": 11, "5 eV": 9.9}, "colour_CIELAB": {"L*": 73, "a*": 2, "b*": 1, "C*": 2}, "sunlight_absorbed_by_an_opaque_piece_percent": 49, "daylight_through_a_10_nm_film_percent": 32, "width_of_hyperbolic_range_eV": 1.19, "absorption_of_a_small_sphere_in_water_um2_per_um3": {"400 to 700 nm": 11, "700 to 1350 nm": 8.7}, "mean_interband_ε2_from_800_to_2500_nm": 2.8}, "structure": {"origin_choice": 2, "cell": {"a": 3.517, "c": 8.074}, "sites": [["Sc", "2c", 0.25, 0.25, 0.2785], ["P", "2a", 0.75, 0.25, 0], ["S", "2c", 0.25, 0.25, 0.6254]], "relaxed_in": "r²SCAN", "starting_structure": "a calculated one from the Alexandria database"}, "ground_state": {"method": "r²SCAN", "program": "dft", "energy_above_hull_meV_per_atom": 45, "magnetic_order": "none"}, "notes_on_the_results": {"notes": ["The free electrons' plasma energy is 4.99 eV (6.1 across c and 0.5 along c). The plasmon is given for light polarised across c, where the crystal conducts best. With the transitions between bands, the lowest plasmon lies at 1.55 eV, where that polarisation's ε₁ rises through zero and ε₂, with the free electrons' part, is 2.7. With such a loss a zero counts only if its width is under a fifth of its energy, and this one's width is 0.12 eV, which depends on the assumed damping. By axis, the lowest plasmons are: 1.55 eV across c and none under 8 eV (a zero at 4.90 eV is too damped) along c.", "Up to 8 eV, the mean ε₂ of the transitions between bands has a local peak of 17 at 2.1 eV. For light polarised across c, the ε₂ of the transitions between bands is already over 1 at 0.3 eV, the lowest energy that is looked at, so no onset is given. It is over 1 at the plasmon, so no clear window, in which it would stay under 1, opens there.", "At 633 nm, by axis, ε is 14 + 19i across c and 14 + 6.1i along c. Depending on the polarisation, it reflects 48% across c and 36% along c, a contrast of 12 points.", "Between 0.5 and 5 eV, a small sphere of it in water absorbs with its most prominent peak at 1.47 eV, where its cross-section for each volume is 41 μm² per μm³ and ε is −3.6 + 2.6i for the polarisation that absorbs most. The sphere's plasmon needs ε₁ near −3.5 and a small ε₂.", "From 0.3 eV, the lowest energy that is looked at, to 1.49 eV the crystal is hyperbolic: ε₁ is negative for one polarisation and positive for another, and in both larger in size than ε₂. The loss matters least at 0.59 eV, where ε is −115 + 21i across c and 14 + 0.67i along c. Its upper end is set by the negative ε₁, and just beyond it ε is −2.3 + 2.6i across c.", "The remaining notes are on the crystal's structure and ground state.", "Another structure of this formula, one built by analogy with a form of YPS, in space group Cmce, lies 14 meV per atom below the crystal."]}, "run_times": {"this_property": ["r²SCAN single point with independent-particle optics (6 atoms, 576 k-points, 64 bands, k·p interpolation between the k-points): 34 s on 4 vCPUs (AMD EPYC)."]}}